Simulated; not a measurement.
{"title": "A matched pair for the selective deposition of HfO₂: Hf(OiPr)₄, with no inhibitor, on Pt(111) and on SiO₂", "precursor": "Hf(OiPr)₄ [tetraisopropoxohafnium]", "series": ["Selective deposition: Hf(OiPr)₄ [tetraisopropoxohafnium], with no inhibitor, on two surfaces. The first is each member in turn, and the second is amorphous SiO₂ with 4.1 OH per nm²", "Selective deposition: each precursor, with no inhibitor, on two surfaces. The first is bare Pt(111), and the second is amorphous SiO₂ with 4.1 OH per nm²"], "method": "Plane-wave PAW DFT, on periodic slabs. Learned potentials quenched any glass and proposed the poses and paths, and r²SCAN+rVV10 refined the lowest, so it gives the structures, bond lengths and charges. The other functionals' energies are single points on those structures, with hybrids only where the slab has a gap. A lower pose or path may exist, and only a few sorts of first reaction were searched.", "known_errors": "Such calculations failed our test of whether they predict a measured selectivity. A kinetic rule, which we fixed beforehand, turned their energies into a call of growth on one surface, on the other, or with no selectivity. It was right for 22 of 50 published cases (44%), where always saying “no selectivity” is right for 25. Of the 25 selective cases it got 6 and had 3 backwards, and it called 9 of the other 25 selective. Where all the functionals agreed it was right for 19 of 38. On 24 further cases it got 11, as does that same guess. This tests the slabs, the energies and that rule together, and says nothing of any one energy's accuracy. The simpler comparisons of rates that are given here weren't tested themselves, and neither they nor the methods' agreement should be read as a forecast of whether or where a film grows. Each surface is one small, ideal patch, which is taken to stay as it is. A rate is that of the most reactive site that was found, however scarce, so a face with few such sites can seem as reactive as one with many. Steps, grain boundaries, dirt, later reactions, the precursor's decomposition in the gas and the growth of nuclei are left out, so a ratio of first steps' rates isn't a film's selectivity. This method's transition states missed our check against measurements: r²SCAN+rVV10 put 18 of 19, mostly of small molecules on silicon and metals, lower against the gas than experiments do, and was off by 0.38 eV on average (76% of their mean size, or 3.7 decades in a rate at 250 °C), and rev-vdW-DF2 by 0.30 eV (59%). A second check judged r²SCAN+rVV10's mean errors by pass marks that we fixed beforehand. Its measurements are mostly of small molecules, and its desorptions mostly of weakly bound ones, near 200 K. The 55 free-energy barriers to desorption from metals were 22% off, mostly too high, which passes, but is no better than guessing one value for all (rev-vdW-DF2 was 30% off, mostly too low, and misses). Without Au and Ag r²SCAN+rVV10's error is 32%, which would miss. The 31 on bare oxides and graphite were 18% off, which passes (rev-vdW-DF2 was 29% off, and misses). The 20 prefactors of desorption were 1.5 decades off, mostly too high, which only just passes, but is no better than guessing one value for all. The 16 free-energy barriers to a first reaction on metals were 26% off, mostly too low, which misses (rev-vdW-DF2 was 26% off, mostly too low, and misses). The 14 free-energy barriers to a layer's decomposition on metals were 51% off, mostly too high, which misses, and is no better than guessing one value for all (rev-vdW-DF2 was 50% off, and misses). The worst was four times too high, in a perfect layer that left its fragments no free site, and 3 more layers gave no value. The 10 chances that a precursor reacts at a collision were 4.2 decades off, too high in 8, which misses, and is no better than guessing one value for all (rev-vdW-DF2 was 4.0 decades off, too high in 8, and misses). About half of those references are our estimates from the dose that saturates a face, whereas the calculation is for its best site. The 12 chances that H₂ or CH₄ reacts at a collision with a metal were 1.6 decades off, too high in 12, which passes (rev-vdW-DF2 was 1.0 decades off, too high in 10, and passes). The 43 full layers' densities were 27% off, which misses. On metals the outcome was right for 42 of 43 molecules that react on heating, and 18 of 27 that leave whole, which misses. Another 5 of its slowest cases hadn't ended. No rate was checked for a precursor of Mo, Ru or Hf, on a native oxide, or for any precursor on a layer. The SiO₂ slab isn't in its lowest form. The values here count from the slab as it was prepared, unless they say otherwise.", "definitions": "Energies are electronic ones, in eV, with no zero-point term. A binding energy, a top and a reaction energy count from the surface and the molecule apart, and are negative where they lie lower. A reaction's top is its highest saddle, or what stands in for one, and its products may lie higher still. Its barrier is that top above the whole molecule's bound state, as it's given. No barrier was searched between that state and the gas or a path's start, so the desorption barrier is taken as the binding's size. A reaction's values are those of the site where its path was followed, and its product may lie lower at another. A table of the fastest reaction's rates takes each method's own fastest at each temperature. A star marks what is bound to the surface, and ·H a molecule or ligand that has taken up a hydrogen.", "rates": {"about": "Rates are by transition-state theory, from each named method's energies on r²SCAN+rVV10's structures, with a value for each temperature. The spread is the range of the methods' logarithms. rev-vdW-DF2 and optB88-vdW are close kin, so their agreement shows little. Gases are ideal, with their translation, rigid rotation, symmetry number and spin. Calculated vibrations are r²SCAN+rVV10's harmonic ones, of the whole molecule and of the surface's light atoms that it engages. A small imaginary one counts as real, and any under 50 cm⁻¹ is raised to that. Estimated vibrations come from a rule of ours, which turns a gas's rigid motions into soft vibrations and is fitted to calculated ones, so their prefactors are only typical ones. On 919 calculated states, most of them outside that fit, it misses the free energy's thermal part by 12% on average (about 13-fold in a rate at 280 °C), and by far more with bulky ligands, so it's shifted to match a like calculated state where there is one. Every site is taken to cover 0.2 nm², to match the calculated one, to ignore its neighbours and to trap each molecule that strikes it while it's empty. Desorption follows from that by detailed balance. “At once” marks a constant over kT/h, about 10¹³ s⁻¹, where this theory fails and no spread is given. A reaction's rate is how fast an unreacted site is converted for good, if that were its only reaction. A product can fall back until its by-product leaves, or until a further step uses it up, which is assumed to take a second. Only the time that a site spends unreacted is counted, so a rate can exceed that step's. An H atom that splits off an arriving molecule on a metal is assumed not to return. The rate includes the wait for a molecule, so it can't exceed the collisions, and methods that all reach that limit may still differ on the barrier. Tunnelling, other conformers and a weakly bound molecule's free gliding are left out, so the spread isn't the whole error. These are single steps on an ideal face, and not rates of growth.", "celsius": [150, 250, 350], "pressures_Pa": {"precursor": 10}}, "surfaces": {"Pt(111)": {"is": "bare Pt(111)", "work_function_eV": {"r²SCAN+rVV10": 5.81}}, "SiO₂": {"is": "amorphous SiO₂ with 4.1 OH per nm²", "note": "This is one patch of 1.5 nm² of one glass, whose sites differ from each other and from other patches'. It has strained small rings, and hollows about 5 Å deep.", "slab's_band_edges_from_the_vacuum_eV": {"r²SCAN+rVV10": {"highest_filled": -8.15, "lowest_empty": -1.93}, "HSE06-D3(BJ)": {"highest_filled": -9.09, "lowest_empty": -1.75}}}}, "precursor_on_the_clean_surfaces": {"Pt(111)": {"cell": "1.67 nm², 100 atoms before the gas, 3×3 k-points and 570 eV", "doubts": ["Some of these results are doubtful; see the notes after them."], "whole_molecule": {"held_by": "3 bonds between its Hf and the face's Pt and 2 bonds between its O and the face's Pt", "shortest_distances_Å": {"its Hf to the face's Pt": 2.83, "its O to the face's Pt": 2.09}, "its_most_stretched_bond": "Hf–O, by 11%", "bader_charge_of_the_bound_molecule_e": 0.29, "binding_energy_eV": {"r²SCAN+rVV10": -3.03, "rev-vdW-DF2": -2.28, "optB88-vdW": -2.58, "spread": "0.75 eV (25%)"}, "vibrations": "calculated", "desorption": {"log10_prefactor_per_second_at_250_C": 21.7, "log10_rate_constant_per_second": {"r²SCAN+rVV10": [-14.4, -7.5, -2.8], "rev-vdW-DF2": [-5.5, -0.3, 3.2], "optB88-vdW": [-9.1, -3.2, 0.8], "spread": [8.9, 7.2, 6.0]}}}, "fastest_reaction_by_r²SCAN+rVV10_at_250_C": {"equation": "Hf(OiPr)₄ → C₁₂H₂₇HfO₄* + H*, by C–H scission", "doubts": ["Some of these results are doubtful; see the notes after them."], "sort": "scission of one of its C–H bonds", "lengths_at_its_top_Å": {"C–H, parting": 1.41}, "bader_charge_of_the_gas's_atoms_at_its_end_e": 0.7, "reaction_energy_eV": {"r²SCAN+rVV10": -3.17, "rev-vdW-DF2": -2.42, "optB88-vdW": -2.67, "spread": "0.75 eV (24%)"}, "vibrations": "calculated", "log10_prefactor_per_second_at_250_C": 14.0, "notes_on_the_results": {"doubts": ["Its reaction energy is that of a lower form of the product, to which no way was calculated."]}}, "other_reactions": [{"equation": "Hf(OiPr)₄ → Hf(OiPr)₃* + OiPr*", "doubts": ["Some of these results are doubtful; see the notes after them."], "r²SCAN+rVV10": {"reaction_energy_eV": -2.25}, "notes_on_the_results": {"doubts": ["At 250 °C its product mostly falls back.", "Its saddle is very loose, or another motion's."]}}], "notes_on_the_results": {"doubts": ["The program warned of the electronic state or energy of the bound molecule (unconfirmed nonmagnetic state)."]}}, "SiO₂": {"cell": "1.45 nm², 101 atoms before the gas, 1×1 k-points and 540 eV", "whole_molecule": {"held_by": "1 bond between its Hf and the face's O and 2 hydrogen bonds between its O and the face's H", "shortest_distances_Å": {"its Hf to the face's O": 2.4, "its O to the face's H": 1.46}, "its_most_stretched_bond": "Hf–O, by 5%", "bader_charge_of_the_bound_molecule_e": 0.12, "binding_energy_eV": {"r²SCAN+rVV10": -1.68, "rev-vdW-DF2": -1.48, "optB88-vdW": -1.9, "HSE06-D3(BJ)": -1.7, "ωB97M-V": -1.64, "spread": "0.42 eV (25%)"}, "vibrations": "calculated", "desorption": {"log10_prefactor_per_second_at_250_C": 21.3, "log10_rate_constant_per_second": {"r²SCAN+rVV10": [1.7, 5.5, 8.0], "rev-vdW-DF2": [4.1, 7.4, 9.6], "optB88-vdW": [-0.9, 3.3, 6.2], "HSE06-D3(BJ)": [1.5, 5.3, 7.8], "ωB97M-V": [2.2, 5.8, 8.3], "spread": [5.0, 4.1, 3.4]}}}, "fastest_reaction_by_r²SCAN+rVV10_at_250_C": {"equation": "O–H* + Hf(OiPr)₄ → O–Hf(OiPr)₃* + iPrOH", "doubts": ["Some of these results are doubtful; see the notes after them."], "sort": "exchange of its OiPr with the face's O–H", "lengths_at_its_top_Å": {"O–H, parting": 1.12, "H–O, forming": 1.31, "Hf–O, forming": 2.34}, "reaction_energy_with_the_by_product_in_the_gas_eV": {"r²SCAN+rVV10": -1.2, "rev-vdW-DF2": -1.12, "optB88-vdW": -1.41, "HSE06-D3(BJ)": -1.34, "ωB97M-V": -1.22, "spread": "0.29 eV (24%)"}, "desorption_barrier_of_the_by_product_eV": {"r²SCAN+rVV10": 0.94, "rev-vdW-DF2": 0.81, "optB88-vdW": 1.0, "HSE06-D3(BJ)": 0.83, "ωB97M-V": 0.94, "spread": "0.19 eV (20%)"}, "vibrations": "calculated", "log10_prefactor_per_second_at_250_C": 12.2, "notes_on_the_results": {"doubts": ["Another proposed path, which might be lower, came to nothing in DFT."]}}}}, "comparison": {"about": "These are calculated steps on ideal slabs, and no forecast of whether or where a film grows, even where the methods agree. A rule that we built on such steps called 22 of 50 published cases of selective deposition rightly (44%), where always saying “no selectivity” gets 25. What follows comes from the same states as the rates above. The precursor's uptake is how often an empty site gains it for at least a second. Where the bound molecule stays that long, every collision is assumed to count, less any that a calculated saddle before that state turns back. Otherwise it's the collisions times the chance of its likeliest reaction that leaves its central atom there. It has a range where a product can fall back or carry that atom off, or where the whole molecule, if it ignored its neighbours, would fill most sites but leaves within a second, as the further step that uses that state up takes a second or no time. Where r²SCAN+rVV10 has a by-product leave within that second, its calculated exit is the further step, and gives no range.", "log10_of_the_precursor's_uptake_on_Pt(111)_over_that_on_SiO₂": {"r²SCAN+rVV10": [0.0, 0.0, 0.0], "rev-vdW-DF2": [0.0, 0.0, 0.2], "optB88-vdW": [0.0, 0.0, 0.0], "spread": [0.0, 0.0, 0.2]}, "at_250_C": "By r²SCAN+rVV10, on Pt(111) the precursor binds by 3.0 eV and stays, and is assumed to be taken up at every collision, which is an upper limit, as any barrier on its way in is left out. On SiO₂ the precursor is taken up by reacting (O–H* + Hf(OiPr)₄ → O–Hf(OiPr)₃* + iPrOH), at about 10^4 s⁻¹. Its calculated uptake is within tenfold on the two by all 3 methods. It's over 1 s⁻¹ on both by all 3 methods."}, "run_times": {"about": "Measured hours of all the calculations that this pair draws on, most of which other records share. A card is a GPU.", "programs": ["dft", "dft", "PET-MAD-S 1.6.0", "simple-dftd3 1.7"], "r²SCAN+rVV10": {"core_hours": 2126.81}, "rev-vdW-DF2": {"core_hours": 136.39}, "optB88-vdW": {"core_hours": 104.04}, "HSE06-D3(BJ)": {"core_hours": 0.1, "card_hours": 0.03}, "ωB97M-V": {"core_hours": 0.24, "card_hours": 0.08}, "searches, and other runs": {"core_hours": 339.15, "card_hours": 0.05}}}